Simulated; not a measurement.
{"fragment": "O3", "formula": "O3", "covered_by": "CH2CHCHCH2*, 2 in the cell, or 2.0 a nm²", "face": "Ru(0001)", "about": "Part of a network of reactions for the thermal atomic layer deposition of Ru on itself. The slab was cut from the crystal at rev-vdW-DF2's lattice (a = 2.711, c = 4.276 Å), and is 6.4 Å thick, with its lowest 50% of atoms held. In rev-vdW-DF2's tests of this slab with Cl, CO and an adatom, a finer k-mesh than the energies' moved an energy of adsorption by up to 0.01 eV (0.5%), a wider cell (where the site was the same) by 0.01 eV (0.6%), and more held layers by 0.07 eV (3.3%), where the percentages are of those energies' mean size.", "method": "Plane-wave PAW DFT in our DFT code. rev-vdW-DF2 made the structures and vibrations, from starts that learned potentials proposed, and r²SCAN+rVV10, optB88-vdW and RPBE are single points on those structures. optB88-vdW is close kin to rev-vdW-DF2, so their agreement shows little. RPBE has no dispersion, so it binds large fragments too weakly, to the slab and to each other. A star marks what is adsorbed. Energies are electronic, with no zero-point energy unless they say so. PET-MAD ran with D3 dispersion. The slab is Ru64, with its lowest 32 atoms held, in a cell of 1.02 nm² by 25 Å, with a dipole correction. Its k-mesh is 2×2 shifted for structures and 3×3 shifted for energies, which are extrapolated from a Gaussian smearing of 0.2 eV. Each energy had a search for lower electronic states. rev-vdW-DF2's also tested for a magnet, and the other methods have spin only where it found one. In a bond or a structure the slab's atoms are marked (s) and the layer's (l), and z is from the slab's highest atom under the layer alone. Atoms count as bonded within 1.22 times the sum of their covalent radii plus 0.1 Å, and hollows of different stacking aren't told apart. The layer's copies are spectators, and whatever the equation names is added to them. Every structure has that same count, which stay whole on the slab but are arranged anew, and its energy is taken against the layer alone, as its own search arranged it, which needn't be the lowest way. What is added can squeeze the spectators into the rest of a small cell, which can cost more than on a wide face at this coverage. Only a metal atom that is added, bare or in a complex, may bond to spectators, and not if one of its ligands is their like. Any other bond to one counts as another species, and so as another step. Whether such a layer would form, or last at a process's temperature, isn't tested here.", "the_layer_alone_in_rev-vdW-DF2": {"copies_by_their_bonds": {"C to 1 Ru (×2); C to 2 Ru; C to 3 Ru": 2}}, "known_errors": ["Against 9 binding energies of H, O and small molecules on Ru, Rh and Ir, derived from measurements, the mean absolute error was 0.33 eV (29% of the mean size) in rev-vdW-DF2, 0.49 (43%) in r²SCAN+rVV10, 0.33 (29%) in optB88-vdW and 0.29 (25%) in RPBE. In rev-vdW-DF2, all of them were too strong. RPBE's error is mostly that of NH₃ and two alkanes, which it binds too weakly or not at all. In rev-vdW-DF2, 7 differences between them of over 0.2 eV (0.61 on average) were 25% off, and 100% had the right sign. So rev-vdW-DF2 missed our pass mark (0.2 eV and 25%, with differences under 50% off and 85% right in sign). Trends between faces are barely tested. No measured case had a halogen, a precursor or a large ligand, or was on Mo or a compound.", "That check is of clean faces. Among spectators only two values were checked, water's binding among O on Ru and CO's barrier to burning among O on Rh (with 0.44 of a layer, against the measured 0.5), and the mean absolute error was 0.18 eV (20% of the mean size) in rev-vdW-DF2, 0.33 (37%) in r²SCAN+rVV10, 0.18 (21%) in optB88-vdW and 0.27 (30%) in RPBE. These are too few for a pass.", "A lower arrangement may exist. A fragment that is no step's reactant has seldom had such a start.", "Of 161 random states and tops on covered faces, a search twice as long from another seed found one lower by over 0.1 eV for 29 (18%), by 1.12 eV at most, and only a higher one for 25. It found one for 1 of the 2 that had none.", "In 14 random cases with no spin in the narrower cells, VASP's r²SCAN+rVV10 gave the saddles' heights over their two ends within 0.008 eV of this program's on average (1.0% of their mean size), and 0.04 eV at worst."], "search": "The learned potential PET-MAD relaxed 56 starts, and then 48 changes to the lowest. The starts brought the free molecule down onto the layer or into a hole in it, so a lower form may lie behind a barrier. Some were set aside, as it broke up (48 starts). Another learned potential relaxed the lowest again. DFT relaxed 3 of the proposed structures.", "outcome": "No minimum was found in which it and the layer both stay whole, with no bond between them that would count as another species. In rev-vdW-DF2 the lowest of the starts that broke gave 3 O*.", "run_times": ["a search for a fragment's layers with the learned potential PET-MAD (124 atoms): 1,649 s on 16 vCPUs (AMD EPYC).", "anneals by molecular dynamics, and relaxations with a learned potential, and not DFT (84 atoms): 85 s on one shared H100.", "relaxations with a learned potential, and not DFT, 2 runs (84 to 87 atoms): 1 to 3 s each on one shared H100.", "rev-vdW-DF2 relaxation of a slab in our DFT code, 9 runs (84 to 87 atoms): 66 to 1,277 s each on 16 vCPUs (AMD EPYC, Intel Xeon).", "rev-vdW-DF2 single point on a slab in our DFT code, with a search for lower electronic states, 5 runs (84 to 87 atoms): 29 to 842 s each on 16 vCPUs (AMD EPYC, Intel Xeon).", "a search for a fragment's poses with the learned potential PET-MAD (67 atoms): 125 s on 16 vCPUs (AMD EPYC).", "a search for a fragment's poses among spectators with the learned potential PET-MAD (87 atoms): 705 s on 16 vCPUs (Intel Xeon).", "r²SCAN+rVV10 single point on a slab in our DFT code, with a search for lower electronic states, 3 runs (84 to 87 atoms): 136 to 1,989 s each on 16 vCPUs (AMD EPYC, Intel Xeon).", "optB88-vdW single point on a slab in our DFT code, with a search for lower electronic states, 3 runs (84 to 87 atoms): 49 to 394 s each on 16 vCPUs (AMD EPYC, Intel Xeon).", "RPBE single point on a slab in our DFT code, with a search for lower electronic states, 3 runs (84 to 87 atoms): 37 to 197 s each on 16 vCPUs (AMD EPYC, Intel Xeon).", "rev-vdW-DF2 relaxation with a molecule's height held in our DFT code, with the learned potential PET-MAD choosing the steps, 2 runs (87 atoms): 87 to 91 s each on 16 vCPUs (AMD EPYC)."]}